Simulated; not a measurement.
{"formula": "Ag2GeS3", "space_group": "Cmc2_1", "property": "barrier to an ion's migration", "of": {"ion": "Ag", "charge": 1, "mechanism": "vacancy", "path": "the easiest that leads in all three directions"}, "method": {"name": "r²SCAN in a supercell, on paths from nudged elastic bands in the learned potential PET-MAD", "program": "The DFT code, with UPET 0.3.1 and ASE 3.30 for the paths", "known_error": "For vacancies of singly charged cations in eleven crystals in our tests, plain r²SCAN missed measured barriers by 0.1 eV on average, and at worst by 0.3 eV."}, "notes": ["The barrier is the least energy, above the lowest form of one isolated vacancy, at which the hops that were found join into one network in three directions. The energy to make the vacancy, its binding to other defects, and zero-point motion are left out.", "The supercell has 48 atoms and repeats every 9.5 Å, with the crystal's lattice held. The vacancy is made by removing Ag⁺, against a uniform background charge, so no polaron goes with it.", "The potential's own figures and the size corrections come from structures that the learned potential PET-MAD relaxed and DFT didn't. The potential was trained on r²SCAN, and has no notion of charge.", "Each energy has its own size correction, for the strain between the defect and its periodic copies, which the potential finds in a cell of 288 atoms.", "The search follows a limited number of forms and hops, and can miss a lower path.", "Fixed settings of the search for hops, unless a run says otherwise: BFGS relaxes the defect's forms to 0.015 eV/Å or for 150 steps, whichever comes first. Each hop is first relaxed halfway along, in up to 5 of the roomiest ways past the atoms in between. Only hops that may bear on a barrier, and a few more, get a band, by one of those ways. Another way gets one only if its middle lies below that band's top, so a lower way can be missed. A band starts with 5 to 9 images between its ends, and has springs of 1 eV/Å² and the improved tangent. FIRE moves it to 0.3 eV/Å or for 25 steps, and then, with its top image climbing and looser limits for the others, to 0.04 eV/Å or for 80 steps. A band that passes a resting place is split there. A top image that hasn't settled is then moved on its own, by BFGS. A hop is given up if its ends relax to other places, if over 0.12 eV/Å is left on its top image, or if an atom jumps over 2.2 Å between images. In a larger cell BFGS relaxes each form and saddle to 0.01 eV/Å or for 110 steps, with a saddle kept from moving along its band. Any band still running 120 minutes into the search is stopped, and so is any relaxation at 180 minutes.", "Fixed settings of DFT's correction of a hop: it takes up to 10 quasi-Newton steps, which start from the potential's force constants and move no atom over 0.2 Å. They end once the next is predicted to change the energy by under 0.02 eV, or 0.06 after the last that is allowed, and that change is added. A saddle whose first forces reach 0.15 eV/Å (rms) is also tested by a step off it, if any step is left.", "The remaining notes are on the crystal's structure and ground state.", "r²SCAN puts Cu's and Ag's filled d levels too high, so such a compound's gap is typically 0.6 to 1.1 eV too narrow, and can close."], "caution": "The crystal's structure or ground state is in some doubt; see the notes after the results.", "structure": {"cell": {"a": 11.814, "b": 7.04, "c": 6.451}, "sites": [["Ag", "8b", 0.1549, 0.1475, 0], ["Ge", "4a", 0, 0.3407, 0.4713], ["S", "4a", 0, 0.3592, 0.8348], ["S", "8b", 0.1565, 0.1956, 0.3889]], "relaxed_in": "r²SCAN", "starting_structure": "a calculated one from the Materials Project"}, "values": {"barrier_in_all_three_directions_eV": 0.39, "hops_calculated_in_DFT": [{"between": "two Ag sites", "length_Å": 3.66, "direction": "along a", "saddle_above_the_lowest_form_eV": 0.3}, {"between": "two Ag sites", "length_Å": 3.84, "direction": "in the bc plane", "saddle_above_the_lowest_form_eV": 0.3}, {"between": "two Ag sites", "length_Å": 4.18, "direction": "in the ab plane", "saddle_above_the_lowest_form_eV": 0.39}, {"between": "two Ag sites", "length_Å": 4.19, "saddle_above_the_lowest_form_eV": 0.44}], "neighbours_of_the_moving_ion": {"at_the_limiting_saddle": "3 S at 2.42 to 2.81 Å, 1 more S at 3.02 Å and 2 Ge at 3.25 to 3.62 Å", "nearest_other_atom_there": "Ag at 3.15 Å", "nearest_S_there_had_they_not_moved": "2.08 to 2.86 Å", "nearest_S_when_it_is_on_its_lattice_site": "4 at 2.52 to 2.59 Å"}, "size_correction_in_the_barrier_eV": -0.07, "by_the_learned_potential_alone": {"barrier_in_all_three_directions_eV": 0.42, "energies_along_the_limiting_hop_without_size_correction_eV": [0.0, 0.1, 0.31, 0.49, 0.42, 0.33, 0.19, 0.08, 0.01], "limiting_hop_bows_by_Å": 0.8}}, "ground_state": {"method": "r²SCAN", "program": "dft", "energy_above_hull_meV_per_atom": 5, "magnetic_order": "none"}, "notes_on_the_results": {"notes": ["For the lowest vacancy and the other saddles, DFT's energy is that of a structure which the potential relaxed and DFT didn't, since DFT's forces on it were already small.", "On the potential's vacancy and saddle, r²SCAN found forces of 0.05 eV/Å (rms). Relaxing the saddle in r²SCAN moved atoms by up to 0.15 Å. That took 1 step for the saddle.", "Of 6 candidate hops, the potential has a finished band for 5. With no correction for the cell's size, it has the limiting hop's top at 0.49 eV. The lowest hop that this calculation left to the potential is one of 5.30 Å, with its top at 0.80 eV. Those with no finished band include one of 5.92 Å in the bc plane, whose roughly relaxed middle lies at 1.15 eV.", "The easiest path, which crosses the crystal along c, takes 0.30 eV, by a calculation that rests partly on structures which only the potential relaxed.", "In the supercell the potential has 0.35 eV for the saddle that limits its own easiest path, and on the same structures, with no atom moved, a second potential, PET-OMat, has 0.38 eV.", "The remaining notes are on the crystal's structure and ground state.", "The crystal lies 5 meV per atom above another structure of this formula, one from our own calculations in space group Cc."]}, "run_times": {"this_property": ["The learned potential PET-MAD, relaxations and nudged elastic bands for a vacancy's hops, then single points of the smaller cell in PET-OMat (47 atoms, at least 5 paths, minima and saddles relaxed again with 287 atoms): 3.6 min on 16 vCPUs (AMD EPYC).", "The learned potential PET-MAD, finite-difference Hessian to precondition DFT's steps, 5 runs (47 atoms): 31 to 35 s each on 4 vCPUs (AMD EPYC), summing to 2.8 min.", "r²SCAN single point, 6 runs (47 atoms, 4 k-points, charged cell): 22 to 32 s each on 4 vCPUs (AMD EPYC), summing to 2.7 min.", "Together these used 79 vCPU-minutes."]}}